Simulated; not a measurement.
{"fragment": "CH3CHO", "formula": "C2H4O", "face": "RhAl(110)", "about": "Part of a network of reactions for the thermal atomic layer deposition of RhAl on itself. The slab was cut from the crystal at rev-vdW-DF2's lattice (a = 2.990 Å), and is 6.4 Å thick, with its lowest 50% of atoms held and Al and Rh outermost. In rev-vdW-DF2 it had the lowest surface energy of 8 endings of 5 low-index faces that aren't polar, each in its smallest cell, at chemical potentials midway between those of the film's equilibria with its two neighbouring solids. In rev-vdW-DF2's tests of this slab with Cl, CO and an adatom, a finer k-mesh than the energies' moved an energy of adsorption by up to 0.04 eV (2.3%), a wider cell (where the site was the same) by 0.009 eV (0.5%), and more held layers by 0.06 eV (3.7%), where the percentages are of those energies' mean size.", "method": "Plane-wave PAW DFT. rev-vdW-DF2 made the structures and vibrations, from starts that learned potentials proposed, and r²SCAN+rVV10, optB88-vdW and RPBE are single points on those structures. optB88-vdW is close kin to rev-vdW-DF2, so their agreement shows little, and RPBE has no dispersion, so it binds large fragments too weakly. A star marks what is adsorbed. Each fragment is alone in its cell on a clean face, where a film that grows is crowded and rough. Energies are electronic, with no zero-point energy unless they say so. The slab is Al32Rh32, with its lowest 32 atoms held, in a cell of 1.01 nm² by 22.5 Å, with a dipole correction. Its k-mesh is 2×2 shifted for structures and 3×3 for energies, which are extrapolated from a Gaussian smearing of 0.2 eV. Each energy had a search for lower electronic states. rev-vdW-DF2's also tested for a magnet, and the other methods have spin only where it found one. Free molecules and solids were relaxed in rev-vdW-DF2 too, in cells and meshes of their own, and each method has one cutoff for them and the slab. Atoms count as bonded within 1.22 times the sum of their covalent radii plus 0.1 Å, and hollows of different stacking aren't told apart. Wavenumbers are with the slab held still, so by the reduced mass the stretch of a bond to one of its atoms is too low, by up to about half where that atom is much the lighter.", "search": "The learned potential PET-MAD relaxed 112 starts, which were made by docking it at random sites. It then tried 64 changes to the lowest. Another learned potential relaxed 144 more starts. DFT relaxed 5 of the proposed structures.", "known_errors": ["Against 9 binding energies of H, O and small molecules on Ru, Rh and Ir, derived from measurements, the mean absolute error was 0.33 eV (29% of the mean size) in rev-vdW-DF2, 0.49 (43%) in r²SCAN+rVV10, 0.33 (29%) in optB88-vdW and 0.29 (25%) in RPBE. In rev-vdW-DF2, all of them were too strong. RPBE's error is mostly that of NH₃ and two alkanes, which it binds too weakly or not at all. In rev-vdW-DF2, 7 differences between them of over 0.2 eV (0.61 on average) were 25% off, and 100% had the right sign. So rev-vdW-DF2 missed our pass mark (0.2 eV and 25%, with differences under 50% off and 85% right in sign). Trends between faces are barely tested. No measured case had a halogen, a precursor or a large ligand, or was on Mo or a compound.", "A random 75 early fragments were searched again, about three times as hard and from another seed. In rev-vdW-DF2 that found a state over 0.1 eV lower (3% of a mean formation energy) in 6 of them, by at most 0.8 eV. The larger ones among them had had about 50 to 65 starts on PET-MAD, where later ones have 112."], "adsorption_energy_eV": {"reaction": "CH3CHO(g) → CH3CHO*", "rev-vdW-DF2": -1.04, "r²SCAN+rVV10": -1.2, "optB88-vdW": -1.07, "RPBE": -0.09, "range": "1.11 eV, 131% of their mean size (0.16 eV without RPBE)", "signs": "agree"}, "formation_energy_eV": {"reaction": "2 CH4(g) + H2O(g) → CH3CHO* + 3 H2(g)", "rev-vdW-DF2": 1.51, "r²SCAN+rVV10": 1.67, "optB88-vdW": 1.42, "RPBE": 2.61, "range": "1.19 eV, 66% of their mean size (0.25 eV without RPBE)", "signs": "agree"}, "desorption": {"about": "Whole, by detailed balance with an ideal gas, assuming that every collision sticks with no barrier, on 15 sites a nm². It may react sooner. The adsorbate's atoms vibrate harmonically on a rigid slab, with imaginary modes and those under 50 cm⁻¹ raised to that, which understates the entropy of what is loosely bound.", "°C": [200, 300, 400], "rev-vdW-DF2_zero_point_change_on_adsorbing_eV": 0.05, "free_energy_of_adsorption_at_10_Pa_eV": {"rev-vdW-DF2": [0.33, 0.6, 0.87], "r²SCAN+rVV10": [0.17, 0.45, 0.72], "optB88-vdW": [0.3, 0.58, 0.85]}, "log10_rate_constant_per_s": {"rev-vdW-DF2": [7.6, 9.3, 10.6], "r²SCAN+rVV10": [5.9, 8.0, 9.4], "optB88-vdW": [7.3, 9.1, 10.4], "range": [1.7, 1.3, 1.2]}, "unbound_at_this_structure_or_too_weakly_bound_for_a_rate_in": ["RPBE"]}, "in_rev-vdW-DF2": {"bonded": "C to 1 Rh; O to 1 Al and 1 Rh", "bonds_to_the_slab_Å": {"C5–Rh(s)": [2.16], "O7–Al(s)": [1.84], "O7–Rh(s)": [2.34]}, "own_bonds_Å": {"C1–H2": 1.1, "C1–H3": 1.1, "C1–H4": 1.11, "C1–C5": 1.51, "C5–H6": 1.1, "C5–O7": 1.41}, "bader_charge_e": -0.79, "bader_charges_e": {"C1": 0.03, "H2": 0.01, "H3": -0.01, "H4": 0.01, "C5": 0.37, "H6": 0.01, "O7": -1.21}, "work_function_eV": {"clean": 5.05, "with_it": 4.74}, "d_band_centre_of_the_bonded_atoms_when_clean_eV": -1.61, "largest_move_of_a_slab_atom_Å": 0.18, "wavenumbers_cm-1": "86 145 192 215 252 316 437 548 773 908 1002 1061 1106 1307 1340 1405 1422 2900 2920 2956 3024", "poses_and_their_eV_above_it_on_the_structures_mesh": [["C to 1 Rh; O to 1 Al and 1 Rh", 0.0], ["C to 1 Rh; O to 1 Al and 1 Rh", 0.06], ["C to 1 Rh; O to 2 Al", 0.2], ["C to 2 Al and 1 Rh; O to 1 Al", 0.31]], "structure_Å": "C1 0.00 0.00 2.89; H2 0.96 0.47 3.12; H3 0.19 -1.02 2.52; H4 -0.59 -0.08 3.82; C5 -0.77 0.82 1.88; H6 -0.97 1.83 2.29; O7 -1.99 0.22 1.51; Rh(s) 0.08 1.00 -0.10; Al(s) -2.74 1.11 0.08; Rh(s) -1.61 -1.39 -0.15"}, "run_times": ["a search for a fragment's poses with the learned potential PET-MAD (71 atoms): 324 s on 16 vCPUs (AMD EPYC).", "relaxations with a learned potential, and not DFT (71 atoms): 16 s on one shared H100.", "rev-vdW-DF2 relaxation of a slab, 6 runs (64 to 71 atoms): 21 to 225 s each on 16 vCPUs (AMD EPYC, Intel Xeon).", "rev-vdW-DF2 single point on a slab, with a search for lower electronic states, 3 runs (64 to 71 atoms): 12 to 141 s each on 16 vCPUs (AMD EPYC).", "r²SCAN+rVV10 single point on a slab, with a search for lower electronic states, 2 runs (64 to 71 atoms): 55 to 75 s each on 16 vCPUs (AMD EPYC).", "optB88-vdW single point on a slab, with a search for lower electronic states, 2 runs (64 to 71 atoms): 19 to 33 s each on 16 vCPUs (AMD EPYC).", "RPBE single point on a slab, with a search for lower electronic states, 2 runs (64 to 71 atoms): 16 to 31 s each on 16 vCPUs (AMD EPYC).", "rev-vdW-DF2 force constants of an adsorbate by finite differences in the DFT code, 2 runs (71 atoms): 199 to 289 s each on 16 vCPUs (AMD EPYC, Intel Xeon)."]}